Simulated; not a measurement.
{"material": "SrGe on α-Ga₂O₃(0001)", "family": "contacts to zinc oxide and gallium oxide", "design": {"semiconductor": "alpha-Ga2O3", "face": "(0001)", "contact": "SrGe"}, "name": "SrGe on α-Ga₂O₃(0001)", "semiconductor": "alpha-Ga2O3", "semiconductor_face": "(0001)", "contact": "SrGe", "contact_structure": "relaxed from COD 2311053", "contact_space_group": "Cmcm", "spin": "none, so any magnetic order is left out", "terminating_element": null, "segregated_element": null, "method": "Periodic cells of alternating semiconductor and contact, each with two interfaces and its own orientation of the contact, which takes the strain. The learned potential PET-MAD chose each cell's endings and arrangement. Our DFT code then relaxed all but the semiconductor's middle in r²SCAN (PAW, 480 eV). A barrier joins r²SCAN's Fermi level to the bulk's HSE06 band edges through the electrostatic potential in that middle, with spin–orbit coupling in the valence edge. It and the interface energy are means of the cell's two interfaces. The interface energy is against the bulk semiconductor and the strained contact, whose strain energy is the learned potential's, at the chemical potentials given, which are in the middle of any range that is left free, and against the pure element for any added atoms. That with no reservoir has each cell at the potentials that favour it least, of those that the two crystals allow. A relaxation has settled once its forces are under 0.12 eV/Å and the next step promises under 0.03 eV, or once they are under 0.35 eV/Å and two steps have gained under 0.03 eV.", "check_against_measurements": {"summary": "This method failed its comparison with measurements on such contacts. Against published electron barriers of 28 contacts on ZnO and β-Ga₂O₃, it was 0.57 eV off (root mean square), and 0.28 eV too low on average. The difference between two contacts was 0.75 eV off, which is worse than the 0.25 eV of predicting none, as it makes barriers vary with the metal far more than measured ones do. Compounds and interface energies are unchecked. That comparison came before the search was made to favour stoichiometric faces, and a rerun of most of its cases was still worse than predicting none. The calculated gaps of ZnO and β-Ga₂O₃ are only 2.50 and 4.19 eV, against a measured 3.35 (as quoted in Allen's thesis, University of Canterbury, 2008) and 4.88 (as quoted by Mock et al., Physical Review B 96, 245205, 2017), so hole barriers are probably too low. So these values are this method's, and aren't known to be a real contact's.", "properties": {}}, "notes": ["every interface is clean and at 0 K; the search lets the outer 3 to 4 Å of each crystal mix, which for a reactive metal can take up most or all of the contact, as that may be only 11 Å thick", "the search is short and can miss the lowest arrangement, and the barriers have no image lowering or band bending", "the k-mesh is shifted to leave out the zone's centre, so states at a band's very edge aren't sampled; a negative barrier means that the Fermi level lies in the band, and its size is rough", "VASP supplied the band edges' small steps from the k-mesh to the true extrema, and the spin–orbit shift", "in choosing the cells, any more or less O than a stoichiometric face has was priced at whichever end of the semiconductor's range of chemical potentials favours it least"], "caution": "Some of these results are doubtful; see the notes after them.", "electron_barrier_eV": 0.15, "hole_barrier_eV": 4.47, "hse06_band_gap_eV": 4.62, "interface_energy_J_per_m2": -3.09, "interface_energy_with_no_reservoir_J_per_m2": -0.33, "values_are": "means over the cells", "cells_without_a_result": 0, "barrier_standard_error_eV": 0.42, "barrier_standard_error_is": "from the difference between a cell's two interfaces", "chemical_potentials_against_the_elements_eV": {"Ga": -2.59, "O": -1.72, "Sr": -0.73, "Ge": -0.73}, "cells": [{"contact_face": "(010)", "contact_strains_percent": [3.2, 3.1], "area_angstrom2": 43.0, "formula": "Ga31Ge8O53Sr13", "electron_barrier_eV": 0.15, "hole_barrier_eV": 4.47, "interface_energy_J_per_m2": -3.09, "rough_electron_barriers_at_the_semiconductors_upper_and_lower_faces_from_the_field_in_its_middle_eV": [-0.27, 0.57], "depth_of_the_deepest_atom_whose_bonding_differs_from_the_bulks_angstrom": 5.1, "k_mesh": [6, 4, 1], "largest_force_eV_per_angstrom": 0.034, "relaxation_settled": true, "thickest_mixed_layer_angstrom": 3.5, "contact_atoms": 21, "contact_atoms_over_3.6_angstrom_from_the_semiconductors": 8, "structure_from_the_learned_potential": {"lattice_angstrom": [[4.984, 0.0, 0.0], [0.0, 8.633, 0.0], [-2.236, 4.043, 33.977]], "species": ["O", "Sr", "Sr", "O", "O", "O", "Sr", "Sr", "O", "Ga", "Ga", "O", "Ga", "O", "O", "O", "O", "O", "Ga", "Ga", "Ga", "Ga", "O", "O", "O", "O", "O", "O", "Ga", "Ga", "Ga", "Ga", "O", "O", "O", "O", "O", "O", "Ga", "Ga", "Ga", "Ga", "O", "O", "O", "O", "O", "O", "Ga", "Ga", "Ga", "Ga", "O", "O", "O", "O", "O", "O", "Ga", "Ga", "Ga", "Ga", "O", "O", "O", "O", "O", "O", "Ga", "Ga", "Ga", "Ga", "O", "O", "O", "O", "O", "O", "Ga", "Ga", "Ga", "Ga", "O", "O", "O", "O", "O", "Sr", "Sr", "Sr", "O", "Sr", "Sr", "Ge", "Ge", "Ge", "Ge", "Sr", "Sr", "Sr", "Sr", "Ge", "Ge", "Ge", "Ge"], "cartesian_positions_angstrom": [[1.743, 8.568, -12.415], [2.226, 6.232, -11.616], [2.549, 2.062, -11.383], [2.291, 4.245, -9.836], [2.247, 7.234, -9.463], [3.272, 1.512, -9.213], [4.99, 3.384, -9.032], [4.834, 8.213, -8.949], [4.636, 5.738, -8.846], [2.723, 5.644, -8.749], [2.638, 1.519, -7.48], [0.812, 1.51, -7.111], [4.961, 5.771, -7.003], [3.099, 5.759, -6.777], [3.407, 3.071, -6.784], [3.447, 8.635, -6.727], [0.954, 4.272, -6.749], [0.776, 7.374, -6.697], [0.059, 2.817, -5.86], [2.449, 7.297, -5.816], [4.937, -0.002, -5.425], [2.504, 4.296, -5.458], [1.682, 8.561, -4.512], [4.25, 1.552, -4.524], [1.544, 2.866, -4.535], [4.221, 4.224, -4.53], [1.719, 5.874, -4.517], [3.999, 7.196, -4.51], [2.492, 1.439, -3.657], [0.0, 5.755, -3.657], [0.0, 2.878, -3.064], [2.492, 7.194, -3.064], [0.757, 4.445, -2.24], [3.249, 2.75, -2.24], [0.979, 1.439, -2.24], [3.249, 0.128, -2.24], [0.757, 7.066, -2.24], [3.471, 5.755, -2.24], [2.492, 4.316, -1.417], [0.0, 0.0, -1.417], [2.492, 1.439, -0.823], [0.0, 5.755, -0.823], [4.228, 1.311, 0.0], [1.736, 3.006, 0.0], [4.005, 4.316, 0.0], [1.736, 5.627, 0.0], [4.228, 7.322, 0.0], [1.513, 8.633, 0.0], [0.0, 2.878, 0.823], [2.492, 7.194, 0.823], [2.492, 4.316, 1.417], [4.984, 8.633, 1.417], [3.249, 5.884, 2.24], [0.757, 4.188, 2.24], [3.471, 2.878, 2.24], [0.757, 1.567, 2.24], [3.249, 8.505, 2.24], [0.979, 7.194, 2.24], [0.0, 5.755, 3.064], [2.492, 1.439, 3.064], [0.0, 2.878, 3.657], [2.492, 7.194, 3.657], [1.752, 2.75, 4.523], [4.21, 4.417, 4.539], [1.496, 5.75, 4.462], [4.204, 7.048, 4.519], [1.753, 0.142, 4.492], [4.042, 1.439, 4.535], [2.445, 4.341, 5.266], [5.018, 8.616, 5.318], [-0.001, 5.708, 5.893], [2.528, 1.447, 5.89], [0.806, 7.271, 6.635], [3.22, 5.564, 6.759], [3.489, 0.018, 6.78], [0.99, 4.312, 6.773], [3.349, 2.84, 6.955], [0.916, 1.306, 6.896], [2.549, 7.185, 7.57], [0.089, 2.869, 7.884], [2.634, 4.218, 8.06], [0.024, 8.402, 8.134], [3.89, 7.124, 8.902], [1.493, 7.702, 9.077], [4.802, 1.327, 9.181], [3.98, 4.062, 9.282], [1.391, 3.516, 9.218], [2.437, 1.269, 9.288], [0.368, 5.827, 10.045], [4.942, 2.553, 11.111], [2.495, 1.888, 11.688], [2.505, -0.033, 13.142], [2.496, 3.638, 13.41], [4.99, 1.734, 14.364], [4.974, 5.978, 13.935], [5.009, 8.111, 15.681], [5.008, 3.957, 15.766], [2.507, 1.71, 16.556], [2.512, 6.055, 16.346], [5.008, 8.154, 19.052], [5.046, 3.916, 19.248], [2.47, 1.646, 19.796], [2.464, 6.077, 19.67], [2.564, 8.087, 21.246], [2.651, 3.96, 21.361]]}, "structure_relaxed_in_r2scan": {"lattice_angstrom": [[4.984, 0.0, 0.0], [0.0, 8.633, 0.0], [-2.282, 4.141, 33.959]], "species": ["O", "Sr", "Sr", "O", "O", "O", "Sr", "Sr", "O", "Ga", "Ga", "O", "Ga", "O", "O", "O", "O", "O", "Ga", "Ga", "Ga", "Ga", "O", "O", "O", "O", "O", "O", "Ga", "Ga", "Ga", "Ga", "O", "O", "O", "O", "O", "O", "Ga", "Ga", "Ga", "Ga", "O", "O", "O", "O", "O", "O", "Ga", "Ga", "Ga", "Ga", "O", "O", "O", "O", "O", "O", "Ga", "Ga", "Ga", "Ga", "O", "O", "O", "O", "O", "O", "Ga", "Ga", "Ga", "Ga", "O", "O", "O", "O", "O", "O", "Ga", "Ga", "Ga", "Ga", "O", "O", "O", "O", "O", "Sr", "Sr", "Sr", "O", "Sr", "Sr", "Ge", "Ge", "Ge", "Ge", "Sr", "Sr", "Sr", "Sr", "Ge", "Ge", "Ge", "Ge"], "cartesian_positions_angstrom": [[1.846, 8.464, -12.471], [2.251, 6.15, -11.654], [2.535, 1.953, -11.432], [2.284, 4.229, -9.746], [2.227, 7.236, -9.463], [3.228, 1.502, -9.176], [4.922, 3.41, -9.14], [4.818, 8.205, -9.006], [4.617, 5.75, -8.839], [2.7, 5.666, -8.735], [2.613, 1.507, -7.458], [0.798, 1.45, -6.975], [4.96, 5.765, -7.019], [3.105, 5.745, -6.746], [3.377, 3.049, -6.734], [3.436, 8.626, -6.707], [0.932, 4.262, -6.72], [0.781, 7.352, -6.679], [0.039, 2.826, -5.843], [2.456, 7.289, -5.802], [4.954, 0.021, -5.467], [2.493, 4.292, -5.459], [1.683, 8.55, -4.482], [4.249, 1.55, -4.492], [1.533, 2.875, -4.495], [4.207, 4.218, -4.492], [1.727, 5.869, -4.485], [4.005, 7.208, -4.487], [2.492, 1.439, -3.657], [0.0, 5.755, -3.657], [0.0, 2.878, -3.064], [2.492, 7.194, -3.064], [0.757, 4.445, -2.24], [3.249, 2.75, -2.24], [0.979, 1.439, -2.24], [3.249, 0.128, -2.24], [0.757, 7.066, -2.24], [3.471, 5.755, -2.24], [2.492, 4.316, -1.417], [0.0, 0.0, -1.417], [2.492, 1.439, -0.823], [0.0, 5.755, -0.823], [4.228, 1.311, 0.0], [1.736, 3.006, 0.0], [4.005, 4.316, 0.0], [1.736, 5.627, 0.0], [4.228, 7.322, 0.0], [1.513, 8.633, 0.0], [0.0, 2.878, 0.823], [2.492, 7.194, 0.823], [2.492, 4.316, 1.417], [4.984, 8.633, 1.417], [3.249, 5.884, 2.24], [0.757, 4.188, 2.24], [3.471, 2.878, 2.24], [0.757, 1.567, 2.24], [3.249, 8.505, 2.24], [0.979, 7.194, 2.24], [0.0, 5.755, 3.064], [2.492, 1.439, 3.064], [0.0, 2.878, 3.657], [2.492, 7.194, 3.657], [1.75, 2.753, 4.494], [4.208, 4.426, 4.506], [1.5, 5.742, 4.444], [4.209, 7.057, 4.493], [1.747, 0.143, 4.47], [4.034, 1.436, 4.504], [2.45, 4.332, 5.278], [5.015, 8.628, 5.326], [-0.005, 5.711, 5.892], [2.519, 1.45, 5.889], [0.794, 7.277, 6.61], [3.212, 5.578, 6.727], [3.478, 0.024, 6.751], [0.986, 4.314, 6.747], [3.337, 2.878, 6.87], [0.887, 1.307, 6.85], [2.547, 7.192, 7.562], [0.082, 2.885, 7.906], [2.631, 4.219, 8.037], [0.021, 8.416, 8.129], [3.89, 7.134, 8.874], [1.486, 7.703, 9.046], [4.794, 1.342, 9.165], [4.037, 4.066, 9.175], [1.433, 3.486, 9.202], [2.439, 1.247, 9.385], [0.347, 5.843, 10.099], [4.958, 2.534, 11.197], [2.509, 1.877, 11.705], [2.519, -0.063, 13.213], [2.506, 3.665, 13.496], [5.008, 1.705, 14.382], [5.01, 5.961, 13.888], [5.009, 8.108, 15.698], [5.001, 3.922, 15.767], [2.518, 1.689, 16.597], [2.515, 6.049, 16.352], [5.005, 8.131, 19.056], [5.042, 3.914, 19.177], [2.479, 1.618, 19.823], [2.472, 6.061, 19.609], [2.562, 8.038, 21.264], [2.698, 4.016, 21.394]]}}], "notes_on_the_results": {"notes": ["in cell 1 one or more of the contact's atoms have at least four O neighbours, as in their oxide, which the mixed layer's thickness can miss; the barrier is that of this reacted interface", "in cell 1 the two interfaces together hold much more O than the semiconductor's formula gives, as the search could add and remove atoms; a real contact with less O to draw on could have another barrier", "at electron barriers under 0.27 eV the Fermi level is inside r²SCAN's own conduction band, whose electrons may hold the barrier up", "in its cell the two crystals have mixed, so the interface isn't abrupt: the barrier there is that of the mixed layer found, and not of the contact's own crystal and face, and the interface energy includes the heat of that reaction, as far as this thin cell and short search let it go", "the search could add or remove atoms at the chemical potentials given, as if from a reservoir, and the interface energy includes what that gained; had the two crystals been their only source, with pure elements left over, the same cells would give −0.33 J/m², or less if those elements reacted in turn"]}, "run_times": ["structure search with the learned potential PET-MAD (105 atoms): 732 s on 16 vCPUs (AMD EPYC).", "r²SCAN relaxation in our DFT code (105 atoms): 129 s on 16 vCPUs (AMD EPYC).", "r²SCAN single point in our DFT code (105 atoms): 207 s on 16 vCPUs (AMD EPYC)."]}